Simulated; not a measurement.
{"series": "The hops that limit the travel of guests with a vacancy of Ta in bcc Ta", "what_changes": "the guest", "about": "These values are gathered from the members' own records, and the series may have further members that aren't given here. A pair of members is compared in the methods that have both. The methods disagree on it if two put it in opposite orders, each by more than any stated margin, and it's otherwise too close to tell if one is within that margin. Signs are counted likewise. A percentage is null where the mean size is within the margin. Agreement between methods doesn't show that they're right.", "quantities": [{"quantity": "the migration volume, in Å³", "methods_and_checks": ["Plane-wave PAW DFT, from supercells' stresses, with each method on its own lattice. This kind missed its check against measurements. The main methods missed five measured migration volumes, all small and four of them in metals, by 93% of their mean size on average, and one in its sign. PBEsol came within 15% on average of ten activation volumes of diffusion in Cu, Ag, Au and Al, but those are mostly the vacancy's formation. Five interstitials' anisotropies at rest in bcc metals came within 4% on average, though four were measured only as one range. No compound or saddle's anisotropy was checked. The k-mesh suits the barrier and the migration volume, in which its error mostly cancels, but is coarse for each state's own relaxation volume and dipole. "], "members": [{"member": "Ag on a site of Ta paired with a vacancy of Ta", "note": "The atom that moves most is Ag.", "PBEsol": 1.6, "r²SCAN": 1.6, "RPBE": 1.7}, {"member": "Al on a site of Ta paired with a vacancy of Ta", "note": "The atom that moves most is Ta.", "PBEsol": 0.4, "r²SCAN": 0.3, "RPBE": 0.6}, {"member": "Au on a site of Ta paired with a vacancy of Ta", "note": "The atom that moves most is Au.", "PBEsol": 1.9, "r²SCAN": 1.9, "RPBE": 2.1}, {"member": "Co on a site of Ta paired with a vacancy of Ta", "note": "The atom that moves most is Co.", "PBEsol": 2.6, "RPBE": 3.2}, {"member": "Cr on a site of Ta paired with a vacancy of Ta", "note": "The atom that moves most is Cr.", "PBEsol": 2.5, "r²SCAN": 4.6, "RPBE": 3.6}, {"member": "Cu on a site of Ta paired with a vacancy of Ta", "note": "The atom that moves most is Cu.", "PBEsol": 2.3, "r²SCAN": 2.3, "RPBE": 2.3}, {"member": "Ge on a site of Ta paired with a vacancy of Ta", "note": "The atom that moves most is Ta.", "PBEsol": 0.4, "r²SCAN": 0.4, "RPBE": 0.6}, {"member": "In on a site of Ta paired with a vacancy of Ta", "note": "The atom that moves most is Ta.", "PBEsol": 0.3, "r²SCAN": 0.2, "RPBE": 0.4}, {"member": "Mg on a site of Ta paired with a vacancy of Ta", "note": "The atom that moves most is Ta.", "PBEsol": 0.4, "r²SCAN": 0.4, "RPBE": 0.6}, {"member": "Mn on a site of Ta paired with a vacancy of Ta", "note": "The atom that moves most is Mn.", "PBEsol": 3.4, "r²SCAN": 6.1, "RPBE": 4.7}, {"member": "Mo on a site of Ta paired with a vacancy of Ta", "note": "The atom that moves most is Mo.", "PBEsol": 0.9, "r²SCAN": 0.9, "RPBE": 1.2}, {"member": "Nb on a site of Ta paired with a vacancy of Ta", "note": "The atom that moves most is Ta.", "PBEsol": 0.5, "r²SCAN": 0.5, "RPBE": 0.7}, {"member": "Ni on a site of Ta paired with a vacancy of Ta", "note": "The atom that moves most is Ni.", "PBEsol": 2.5, "r²SCAN": 2.6, "RPBE": 2.6}, {"member": "Pd on a site of Ta paired with a vacancy of Ta", "note": "The atom that moves most is Pd.", "PBEsol": 1.8, "r²SCAN": 1.8, "RPBE": 2.0}, {"member": "Re on a site of Ta paired with a vacancy of Ta", "note": "The atom that moves most is Re.", "PBEsol": 1.0, "r²SCAN": 1.0, "RPBE": 1.4}, {"member": "Ru on a site of Ta paired with a vacancy of Ta", "note": "The atom that moves most is Ru.", "PBEsol": 1.6, "r²SCAN": 1.7, "RPBE": 2.0}, {"member": "Si on a site of Ta paired with a vacancy of Ta", "note": "The atom that moves most is Ta.", "PBEsol": 0.5, "r²SCAN": 0.4, "RPBE": 0.7}, {"member": "Sn on a site of Ta paired with a vacancy of Ta", "note": "The atom that moves most is Ta.", "PBEsol": 0.4, "r²SCAN": 0.3, "RPBE": 0.5}, {"member": "Ti on a site of Ta paired with a vacancy of Ta", "note": "The atom that moves most is Ta.", "PBEsol": -0.2, "r²SCAN": -0.3, "RPBE": -0.1}, {"member": "W on a site of Ta paired with a vacancy of Ta", "note": "The atom that moves most is W.", "PBEsol": 0.7, "r²SCAN": 0.8, "RPBE": 1.0}, {"member": "Zn on a site of Ta paired with a vacancy of Ta", "note": "The atom that moves most is Ta.", "PBEsol": 0.4, "r²SCAN": 0.3, "RPBE": 0.6}, {"member": "Zr on a site of Ta paired with a vacancy of Ta", "note": "The atom that moves most is Ta.", "PBEsol": 0.6, "r²SCAN": 0.6, "RPBE": 0.7}, {"member": "a vacancy of Ta", "note": "The hop is a nearest neighbour's into the vacancy, and no other path was searched.", "PBEsol": 0.4, "r²SCAN": 0.3, "RPBE": 0.5}, {"member": "vanadium on a site of Ta paired with a vacancy of Ta", "note": "The atom that moves most is V.", "PBEsol": 1.7, "r²SCAN": 1.8, "RPBE": 1.9}], "agreement": {"margin": 0.7, "all methods": {"on_each_member's_sign": {"agree": 12, "disagree": 0, "too_close_to_tell": 12}, "on_each_pair's_order": {"agree": 152, "disagree": 0, "too_close_to_tell": 124}}, "RPBE against PBEsol": {"on_each_member's_sign": {"agree": 12, "disagree": 0, "too_close_to_tell": 12}, "on_each_pair's_order": {"agree": 152, "disagree": 0, "too_close_to_tell": 124}, "mean_difference": 0.288, "mean_absolute_difference_as_percent_of_the_mean_size": 23.8, "mean_absolute_difference_in_changes_between_members_as_percent_of_their_mean_size": 25.5}, "r²SCAN against PBEsol": {"on_each_member's_sign": {"agree": 11, "disagree": 0, "too_close_to_tell": 12}, "on_each_pair's_order": {"agree": 139, "disagree": 0, "too_close_to_tell": 114}, "mean_difference": 0.196, "mean_absolute_difference_as_percent_of_the_mean_size": 22.3, "mean_absolute_difference_in_changes_between_members_as_percent_of_their_mean_size": 45.4}}}]}